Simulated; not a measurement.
{"material": "P-6m2 MoP(10-10) on P4₂/mnm V₈N(100)", "family": "joints between two conductors", "design": {"substrate": "V8N", "film": "MoP", "fit": 1}, "method": "One abrupt interface between two stoichiometric slabs in vacuum, at 0 K, with the film strained to the substrate. Indices are on the axes of each space group's standard setting. Each crystal was relaxed beforehand in r²SCAN+rVV10 in VASP. The learned potential PET-MAD ranked its faces and endings, and with D3 chose the arrangement, and but for magnetic metals and some other magnets set the film's thinning and inner displacements and each slab's far face, which DFT holds as they are. r²SCAN+rVV10 in our DFT code (PAW, 480 eV, dipole correction) relaxed up to 6 Å on each side of the interface, and the same atoms of each slab alone, for up to three pairs of endings. The values are those of the pair with the highest work of separation less the cost of its two cuts, which is the potential's less what the bare slabs gain in DFT.", "check_against_measurements": {"summary": "The works were compared with published values for 30 pairs. The 6 pairs of solid elements, whose values rest on estimated surface energies, were 0.27 J/m² off (root mean square), but the 24 of a metal on a carbide, nitride or boride, mostly measured as liquid drops and then raised by 28% (the median by which the solid metals' calculated surface energies exceed their liquids' measured surface tensions), were 1.3 J/m² too high on average, and their differences hardly beat predicting none (1.15 against 1.26 J/m²). The work functions of 41 faces, nearly all of elements, were 0.31 eV off, and 0.11 eV too low on average. Works between other compounds, and the distance, are unchecked. About a fifth of the library was added after this comparison: most of its magnets, ordered alloys and semimetals, every crystal of over 24 atoms, and those with Pr, Nd or a noble gas.", "properties": {"work of separation": {"bar": "missed, with an error in a change of 1.18 J/m², against a bar of 0.45 and 1.44 for predicting no change", "least_change_taken_as_resolved": "1.45 J/m²"}, "contact potential": {"bar": "missed, with an error in a change of 0.41 eV, against a bar of 0.30 and 0.82 for predicting no change", "least_change_taken_as_resolved": "0.45 eV"}}}, "warnings": ["Nothing tests how far the two crystals would react in time, or whether this interface could be grown. Other faces, endings or oxygen contents can give very different values."], "substrate": {"formula": "V8N", "space_group": "P4_2/mnm", "lattice_lengths_A": [8.673, 8.673, 2.954], "face": "(100)", "cells_in_the_ending": 1, "outer_planes_before_relaxing": "V₂, V₂ at 0.4 Å, N at 1.4 Å, V₃ at 2.4 Å", "on_the_relaxed_bare_face": "each element's outermost atom lies at a depth of 0.0 Å for V and 1.3 Å for N", "bare_work_function_eV": 4.86}, "film": {"formula": "MoP", "space_group": "P-6m2", "lattice_lengths_A": [3.229, 3.229, 3.18], "face": "(10-10)", "cells_in_the_ending": 1, "outer_planes_before_relaxing": "P, Mo at 0.9 Å, P at 2.8 Å", "on_the_relaxed_bare_face": "each element's outermost atom lies at a depth of 0.0 Å for P and 1.1 Å for Mo", "note": "The lattice lengths are the unstrained crystal's, and the bare levels the strained film's.", "bare_work_function_eV": 5.41}, "fit": "8 cells of MoP(10-10) on 3 of V₈N(100), with [1-21-3] along [010], in 76.9 Å² and 161 atoms; the film is strained by −2.0% and −4.5% in the plane and +2.2% along its normal", "values": {"work_of_separation_J_per_m2": 5.25, "shortest_distance_across_A": 2.24, "contact_potential_eV": 0.55}, "standard_errors": {}, "definitions": {"work_of_separation_J_per_m2": "The energy to part the interface into two relaxed slabs, with the film still strained.", "shortest_distance_across_A": "The shortest distance between an atom of the substrate and one of the film.", "contact_potential_eV": "The film's work function less the substrate's, on the bare faces that join."}, "search": ["the learned potential PET-MAD, with D3's dispersion, relaxed 30 placings of 3 pairs of endings, and has a work of separation of 5.53 J/m² for this one", "V₈N ends, before relaxing and in one cell of its face, in V₂, V₂ at 0.4 Å, N at 1.4 Å, V₃ at 2.4 Å", "MoP ends, before relaxing and in one cell of its face, in P, Mo at 0.9 Å, P at 2.8 Å"], "other_endings": ["in the same DFT with V₈N ending in V₂, V₂ at 2.0 Å, V₂ at 2.2 Å (the cut goes through a plane of V₄, and leaves it partly filled, with V₂), which ranks 1.52 J/m² behind: contact potential +1.45 eV and work of separation 3.96 J/m², with a bare work function of 3.96 eV for V₈N and P–V nearest across (its joined cell's furthest atom, of V, moved 0.84 Å)"], "bonding": "shortest distance across 2.24 Å (P–V, the film's atom first); contacts within 1.17 times their covalent radii and 0.7 Å of both atoms' shortest: P–V 27.3 per nm² at 2.24–2.94 Å", "structure": {"cell_A": [[0.0, 8.673, 0.0], [-8.861, 0.0, 0.0], [0.0, 0.0, 38.4]], "symbols": "V V V V N V V V V V V V V N V V V V V V V V N V V V V V V V V N V V V V V V V V N V V V V V V V V N V V V V V V V V N V V V V V V V V N V V V V V V V V N V V V V Mo P Mo P Mo P Mo P Mo P Mo P Mo P Mo P Mo P Mo P Mo P Mo P Mo P Mo P Mo P Mo P Mo P Mo P Mo P Mo P Mo P Mo P Mo P Mo P Mo P Mo P Mo P Mo P Mo P Mo P Mo P Mo P Mo P Mo P Mo P Mo P Mo P Mo P Mo P Mo P", "substrate_atoms": 81, "positions_from_the_learned_potential_A": [[-5.91, 7.17, 6.59], [-4.43, 5.37, 7.0], [-5.91, 3.3, 7.07], [-4.43, 1.16, 7.23], [-5.91, 8.62, 7.82], [-4.43, 7.68, 8.91], [-5.91, 5.48, 9.01], [-4.43, 3.35, 9.09], [-5.91, 1.3, 9.3], [-4.43, 5.71, 10.95], [-5.91, 7.68, 11.18], [-4.43, 1.1, 11.29], [-5.91, 3.36, 11.31], [-4.43, 4.34, 12.29], [-5.91, 5.3, 13.27], [-4.43, 7.57, 13.27], [-5.91, 0.99, 13.38], [-4.43, 2.98, 13.64], [-5.89, 7.27, 15.22], [-4.43, 5.36, 15.52], [-5.88, 3.22, 15.61], [-4.47, 1.01, 15.6], [-5.91, 8.61, 16.56], [-4.38, 7.79, 17.64], [-5.97, 5.39, 17.68], [-4.41, 3.47, 17.75], [-6.0, 1.26, 17.91], [-2.96, 7.17, 6.59], [-1.48, 5.37, 7.0], [-2.96, 3.3, 7.07], [-1.48, 1.16, 7.23], [-2.96, 8.62, 7.82], [-1.48, 7.68, 8.91], [-2.95, 5.48, 9.01], [-1.48, 3.35, 9.09], [-2.96, 1.3, 9.3], [-1.48, 5.71, 10.95], [-2.95, 7.68, 11.18], [-1.48, 1.1, 11.29], [-2.95, 3.36, 11.31], [-1.48, 4.34, 12.29], [-2.95, 5.32, 13.27], [-1.48, 7.57, 13.27], [-2.95, 1.01, 13.39], [-1.47, 2.99, 13.64], [-2.95, 7.35, 15.23], [-1.47, 5.36, 15.52], [-2.95, 3.31, 15.61], [-1.44, 1.01, 15.6], [-2.95, 0.06, 16.53], [-1.53, 7.8, 17.65], [-2.95, 5.63, 17.52], [-1.5, 3.49, 17.75], [-2.95, 1.52, 17.75], [-0.01, 7.17, 6.59], [-7.39, 5.37, 7.0], [-0.0, 3.3, 7.07], [-7.39, 1.16, 7.23], [-0.0, 8.62, 7.82], [-7.39, 7.68, 8.91], [-8.86, 5.48, 9.01], [-7.39, 3.35, 9.09], [-0.0, 1.3, 9.3], [-7.38, 5.71, 10.95], [-8.86, 7.68, 11.18], [-7.38, 1.1, 11.29], [0.0, 3.36, 11.31], [-7.38, 4.34, 12.29], [-8.86, 5.3, 13.27], [-7.38, 7.56, 13.27], [-0.0, 0.99, 13.38], [-7.38, 2.97, 13.64], [-0.01, 7.27, 15.23], [-7.38, 5.28, 15.5], [-0.02, 3.22, 15.61], [-7.39, 0.95, 15.58], [-0.0, 8.61, 16.56], [-7.38, 7.57, 17.41], [-8.79, 5.39, 17.7], [-7.39, 3.18, 17.51], [-8.77, 1.26, 17.92], [-5.18, 0.12, 31.81], [-5.18, 6.62, 31.02], [-6.28, 7.71, 29.11], [-6.28, 5.54, 28.13], [-5.18, 0.12, 26.26], [-5.17, 6.62, 25.28], [-6.28, 7.72, 23.41], [-6.3, 5.56, 22.43], [-7.4, 6.58, 20.52], [-5.16, 6.61, 19.52], [-5.18, 4.46, 31.81], [-5.18, 2.29, 31.02], [-6.28, 3.37, 29.11], [-6.28, 1.2, 28.13], [-5.18, 4.46, 26.26], [-5.17, 2.29, 25.28], [-6.28, 3.38, 23.41], [-6.29, 1.21, 22.44], [-7.4, 2.25, 20.56], [-5.13, 2.32, 19.69], [-2.96, 6.62, 31.81], [-2.96, 4.45, 31.02], [-4.07, 5.54, 29.11], [-4.07, 3.37, 28.13], [-2.96, 6.62, 26.26], [-2.96, 4.46, 25.28], [-4.07, 5.54, 23.41], [-4.07, 3.38, 22.48], [-5.17, 4.47, 20.63], [-2.96, 4.46, 19.53], [-0.75, 0.12, 31.81], [-0.75, 6.62, 31.02], [-1.85, 7.71, 29.11], [-1.85, 5.54, 28.13], [-0.74, 0.12, 26.26], [-0.74, 6.62, 25.28], [-1.85, 7.7, 23.42], [-1.86, 5.54, 22.44], [-2.96, 6.62, 20.58], [-0.77, 6.61, 19.51], [-2.96, 2.29, 31.81], [-2.96, 0.12, 31.02], [-4.07, 1.2, 29.11], [-4.07, 7.71, 28.13], [-2.96, 2.29, 26.26], [-2.96, 0.12, 25.28], [-4.07, 1.2, 23.41], [-4.06, 7.7, 22.44], [-5.18, 0.1, 20.61], [-2.98, 0.13, 19.57], [-0.75, 4.46, 31.81], [-0.75, 2.29, 31.02], [-1.85, 3.37, 29.11], [-1.85, 1.2, 28.13], [-0.74, 4.46, 26.26], [-0.74, 2.29, 25.28], [-1.85, 3.37, 23.42], [-1.84, 1.18, 22.46], [-2.96, 2.29, 20.67], [-0.8, 2.32, 19.67], [-7.39, 6.62, 31.81], [-7.39, 4.45, 31.02], [-8.5, 5.54, 29.11], [-8.5, 3.37, 28.13], [-7.39, 6.62, 26.26], [-7.39, 4.46, 25.28], [-8.5, 5.54, 23.41], [-8.49, 3.37, 22.43], [-0.74, 4.47, 20.6], [-7.37, 4.4, 19.49], [-7.39, 2.29, 31.81], [-7.39, 0.12, 31.02], [-8.5, 1.2, 29.11], [-8.5, 7.71, 28.13], [-7.39, 2.29, 26.26], [-7.39, 0.12, 25.28], [-8.49, 1.2, 23.41], [-8.49, 7.7, 22.41], [-0.74, 0.1, 20.58], [-7.38, 0.05, 19.48]], "relaxed_positions_A": [[-5.91, 7.17, 6.59], [-4.43, 5.37, 7.0], [-5.91, 3.3, 7.07], [-4.43, 1.16, 7.23], [-5.91, 8.62, 7.82], [-4.43, 7.68, 8.91], [-5.91, 5.48, 9.01], [-4.43, 3.35, 9.09], [-5.91, 1.3, 9.3], [-4.43, 5.71, 10.95], [-5.91, 7.68, 11.18], [-4.43, 1.1, 11.29], [-5.91, 3.36, 11.31], [-4.43, 4.34, 12.29], [-5.91, 5.31, 13.26], [-4.43, 7.59, 13.26], [-5.91, 0.99, 13.36], [-4.43, 2.99, 13.65], [-5.89, 7.25, 15.24], [-4.43, 5.36, 15.54], [-5.9, 3.22, 15.62], [-4.47, 1.02, 15.61], [-5.93, 8.61, 16.56], [-4.41, 7.82, 17.62], [-5.98, 5.4, 17.68], [-4.43, 3.48, 17.75], [-6.0, 1.25, 17.93], [-2.96, 7.17, 6.59], [-1.48, 5.37, 7.0], [-2.96, 3.3, 7.07], [-1.48, 1.16, 7.23], [-2.96, 8.62, 7.82], [-1.48, 7.68, 8.91], [-2.95, 5.48, 9.01], [-1.48, 3.35, 9.09], [-2.96, 1.3, 9.3], [-1.48, 5.71, 10.95], [-2.95, 7.68, 11.18], [-1.48, 1.1, 11.29], [-2.95, 3.36, 11.31], [-1.48, 4.34, 12.29], [-2.95, 5.33, 13.28], [-1.48, 7.59, 13.26], [-2.96, 1.02, 13.37], [-1.48, 2.99, 13.65], [-2.96, 7.36, 15.26], [-1.49, 5.35, 15.55], [-2.96, 3.32, 15.65], [-1.45, 1.01, 15.62], [-2.96, 0.08, 16.56], [-1.53, 7.81, 17.66], [-2.97, 5.67, 17.63], [-1.52, 3.46, 17.76], [-2.98, 1.51, 17.83], [-0.01, 7.17, 6.59], [-7.39, 5.37, 7.0], [-0.0, 3.3, 7.07], [-7.39, 1.16, 7.23], [-0.0, 8.62, 7.82], [-7.39, 7.68, 8.91], [-8.86, 5.48, 9.01], [-7.39, 3.35, 9.09], [-0.0, 1.3, 9.3], [-7.38, 5.71, 10.95], [-8.86, 7.68, 11.18], [-7.38, 1.1, 11.29], [0.0, 3.36, 11.31], [-7.38, 4.34, 12.29], [-8.86, 5.31, 13.26], [-7.39, 7.57, 13.27], [-0.01, 0.99, 13.37], [-7.39, 2.96, 13.63], [-0.03, 7.24, 15.25], [-7.39, 5.27, 15.51], [-0.02, 3.21, 15.62], [-7.4, 0.94, 15.58], [-0.01, 8.61, 16.57], [-7.39, 7.57, 17.45], [-8.8, 5.39, 17.7], [-7.4, 3.2, 17.56], [-8.78, 1.24, 17.94], [-5.17, 0.11, 31.89], [-5.17, 6.62, 31.1], [-6.27, 7.7, 29.2], [-6.27, 5.54, 28.22], [-5.16, 0.12, 26.34], [-5.16, 6.62, 25.36], [-6.27, 7.71, 23.48], [-6.28, 5.55, 22.49], [-7.38, 6.59, 20.58], [-5.13, 6.62, 19.51], [-5.17, 4.45, 31.89], [-5.17, 2.28, 31.1], [-6.27, 3.37, 29.2], [-6.27, 1.2, 28.22], [-5.16, 4.45, 26.34], [-5.16, 2.28, 25.36], [-6.27, 3.37, 23.48], [-6.28, 1.21, 22.48], [-7.39, 2.25, 20.6], [-5.11, 2.32, 19.69], [-2.95, 6.62, 31.89], [-2.95, 4.45, 31.1], [-4.06, 5.54, 29.2], [-4.06, 3.37, 28.22], [-2.95, 6.62, 26.34], [-2.95, 4.45, 25.36], [-4.05, 5.54, 23.48], [-4.06, 3.38, 22.54], [-5.15, 4.48, 20.65], [-2.94, 4.45, 19.59], [-0.74, 0.11, 31.89], [-0.73, 6.62, 31.1], [-1.84, 7.7, 29.2], [-1.84, 5.54, 28.22], [-0.73, 0.12, 26.34], [-0.73, 6.62, 25.36], [-1.83, 7.7, 23.5], [-1.84, 5.54, 22.5], [-2.94, 6.61, 20.66], [-0.76, 6.62, 19.53], [-2.95, 2.28, 31.89], [-2.95, 0.11, 31.1], [-4.06, 1.2, 29.2], [-4.06, 7.7, 28.22], [-2.95, 2.28, 26.34], [-2.95, 0.11, 25.36], [-4.05, 1.2, 23.49], [-4.05, 7.7, 22.51], [-5.16, 0.1, 20.64], [-2.94, 0.11, 19.64], [-0.74, 4.45, 31.89], [-0.73, 2.28, 31.1], [-1.84, 3.37, 29.2], [-1.84, 1.2, 28.22], [-0.73, 4.45, 26.34], [-0.73, 2.28, 25.36], [-1.83, 3.37, 23.49], [-1.83, 1.19, 22.53], [-2.94, 2.28, 20.72], [-0.79, 2.32, 19.7], [-7.38, 6.62, 31.89], [-7.38, 4.45, 31.1], [-8.49, 5.54, 29.2], [-8.49, 3.37, 28.22], [-7.38, 6.62, 26.34], [-7.38, 4.45, 25.36], [-8.49, 5.53, 23.49], [-8.48, 3.37, 22.48], [-0.73, 4.47, 20.65], [-7.37, 4.42, 19.55], [-7.38, 2.28, 31.89], [-7.38, 0.11, 31.1], [-8.49, 1.2, 29.2], [-8.49, 7.7, 28.22], [-7.38, 2.28, 26.34], [-7.38, 0.11, 25.36], [-8.48, 1.19, 23.48], [-8.48, 7.69, 22.47], [-0.73, 0.11, 20.64], [-7.38, 0.05, 19.53]], "largest_force_eV_per_A": 0.068}, "run_times": ["structure search with the learned potential PET-MAD and D3 (161 atoms): 419 s on 16 vCPUs (AMD EPYC).", "r²SCAN+rVV10 relaxation of a slab in our DFT code, 5 runs (80 to 161 atoms): 106 to 1,100 s each on 16 vCPUs (Intel Xeon).", "r²SCAN+rVV10 single point of a slab in our DFT code, 5 runs (80 to 161 atoms): 60 to 380 s each on 16 vCPUs (Intel Xeon)."]}